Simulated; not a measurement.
{"formula": "NiCu2Al6", "space_group": "Immm", "property": "optical response and colour of a metal", "method": {"name": "r²SCAN", "program": "dft", "known_error": "In our tests on 21 metals, its reflectance near 633 nm missed the measured one by 4 percentage points in the median, but by 19 to 28 in copper, TiN and AuAl₂, and in an earlier test by 38 in VN."}, "notes": ["The spectrum is that of independent particles, without local fields or spin–orbit coupling. The free electrons' damping isn't calculated, but taken as 0.1 eV. The transitions between bands are smeared by 0.1 eV, and their lifetimes, which would smooth peaks and dips, are left out.", "A reflectance is a flat surface's at normal incidence, and the colour is that of its mirror reflection in daylight. They and ε are means over polarisations. The film is free-standing and has that mean ε, and the sunlight is AM1.5G. The sphere is far smaller than the wavelength, and a value for a range is a mean over photon energy. The dip is the lowest clear local minimum from 390 to 750 nm, and its place is only rough.", "r²SCAN puts the filled d bands of Cu too high, so any transitions from them begin too low, in a true metal by some tenths of an eV.", "The lowest plasmon is taken as the first energy at which ε₁ rises through zero with an ε₂ under 2, or under 5 if that zero is sharp. The strongest peak of energy loss can lie far higher."], "structure": {"cell": {"a": 4.034, "b": 5.711, "c": 12.096}, "sites": [["Ni", "2a", 0, 0, 0], ["Cu", "4i", 0, 0, 0.3332], ["Al", "4h", 0, 0.2584, 0.5], ["Al", "8l", 0, 0.246, 0.1632]], "relaxed_in": "r²SCAN", "starting_structure": "a calculated one from the Alexandria database"}, "values": {"unscreened_plasma_energy_of_free_electrons_eV": 7.83, "least_unscreened_plasma_energy_over_polarisations_eV": 7.63, "polarisation_of_plasmon_and_onset": "none, as they are those of the mean ε", "lowest_plasmon_eV": 2.15, "interband_onset_eV": null, "width_of_clear_window_above_plasmon_eV": 0.0, "reflectance_percent": {"450 nm": 51, "550 nm": 24, "633 nm": 72, "650 nm": 79}, "permittivity_at_633_nm": {"ε1": -5.8, "ε2": 3.0}, "dip_in_reflectance": {"wavelength_nm": 560, "reflectance_percent": 24}, "interband_ε2": {"0.5 eV": 44, "0.75 eV": 18, "1 eV": 7.4, "1.25 eV": 4.6, "1.5 eV": 3.0, "2 eV": 2.4, "3 eV": 28, "5 eV": 5.5}, "plasmonic_quality_−ε1/ε2_at_633_nm": 1.9, "colour_CIELAB": {"L*": 65, "a*": 36, "b*": -16, "C*": 40}, "sunlight_absorbed_by_an_opaque_piece_percent": 26, "daylight_through_a_10_nm_film_percent": 59, "width_of_hyperbolic_range_eV": 0.0, "absorption_of_a_small_sphere_in_water_um2_per_um3": {"400 to 700 nm": 19, "700 to 1350 nm": 1.8}, "mean_interband_ε2_from_800_to_2500_nm": 12}, "ground_state": {"method": "r²SCAN", "program": "dft", "energy_above_hull_meV_per_atom": 23, "magnetic_order": "none"}, "notes_on_the_results": {"notes": ["The free electrons' plasma energy is 7.83 eV (8.1 along a, 7.6 along b and 7.8 along c). With the transitions between bands, the lowest plasmon lies at 2.15 eV, where the mean ε₁ rises through zero and ε₂, with the free electrons' part, is 4.0. With such a loss a zero counts only if its width is under a fifth of its energy, and this one's width is 0.30 eV, which depends on the assumed damping. By axis, the lowest plasmons are: 2.14 eV along a, 2.15 eV along b and 2.17 eV along c.", "Up to 8 eV, the mean ε₂ of the transitions between bands has a local peak of 28 at 3.0 eV. It is already over 1 at 0.3 eV, the lowest energy that is looked at, so no onset is given. It is over 1 at the plasmon, so no clear window, in which it would stay under 1, opens there.", "Between 0.5 and 5 eV, a small sphere of it in water absorbs with its most prominent peak at 2.03 eV, where its cross-section for each volume is 66 μm² per μm³ and ε is −3.6 + 3.1i for the polarisation that absorbs most. The sphere's plasmon needs ε₁ near −3.5 and a small ε₂."]}, "run_times": {"this_property": ["r²SCAN single point with independent-particle optics (9 atoms, 480 k-points, 240-point k-mesh for the optics, 87 bands, k·p interpolation between the k-points): 67 s on 4 vCPUs (AMD EPYC)."]}}